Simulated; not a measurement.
{"formula": "TiPtP", "space_group": "Pnma", "property": "relaxed structure and formation energy", "method": {"name": "r²SCAN", "program": "our DFT code", "known_error": "On compounds other than oxides and halides in our tests, it missed measured formation enthalpies by 0.06 eV per atom and volumes by 1.6% on average. Its competing phases and elements may have used any of our builds. Put on one zero, their energies agreed within 0.13 meV per atom in nine of ten, but about one magnetic run in fifty ended in another state."}, "notes": ["A learned potential took the relaxation's first steps, and DFT finished it. No distortion of lower symmetry was looked for, except any that an order of spins or orbitals brings, so the crystal may be unstable against one.", "The values with spin–orbit coupling rest on a further run, with no atom moved and the spins started along c. All the others leave it out. In our tests on six compounds, our DFT code and VASP differed by 0.01 eV per atom on average in the coupling's effect on the formation energy.", "The hull is built from a list of measured and predicted phases of these elements, in the same method. Most of those were relaxed by a learned potential and then loosely by DFT, which in a few left the potential's cell as it was.", "In our tests the cohesive energies of 22 transition metals missed by 0.4 eV per atom on average, and a compound carries its elements' errors in proportion.", "The states at the Fermi level are averaged over about 0.1 eV.", "The formation energy is relative to ω-Ti (lower in r²SCAN than its usual form), fcc Pt and black P (measured enthalpies usually start from red P or else from white P, which lies higher).", "Our list of phases has no other structure of this formula, so none was compared.", "r²SCAN can give a metal moments that are too large, or that the real one lacks, and can choose the wrong order."], "caution": "Some of these results are doubtful; see the notes after them.", "values": {"formation_energy_eV_per_atom": -0.993, "energy_above_hull_meV_per_atom": 96, "cohesive_energy_eV_per_atom": 5.58, "band_gap_eV": 0.0, "states_at_fermi_level_per_eV_per_atom": 0.22, "unenhanced_sommerfeld_coefficient_mJ_per_K2_per_mol_of_atoms": 0.51, "density_g_per_cm3": 10.44, "volume_Å3_per_atom": 14.53, "magnetic_order": "antiferromagnetic", "kind_of_order_is_decided_in_this_method": false, "net_moment_μB_per_formula_unit": 0.0, "formation_energy_with_spin_orbit_eV_per_atom": -0.978, "band_gap_with_spin_orbit_eV": 0.0, "states_at_fermi_level_with_spin_orbit_per_eV_per_atom": 0.23, "dimensions_of_bonding": 3, "is_polar": false, "nearest_neighbours_Å": {"Pt–P": 2.34, "Ti–P": 2.47}, "neighbours": {"Ti": "5 P (1 at 2.47, 2 at 2.62 and 2 at 2.83 Å), 6 Pt (2 at 2.88, 2 at 2.93 and 2 at 2.96 Å) and 4 Ti (2 at 3.14 and 2 at 3.36 Å)", "Pt": "4 P (1 at 2.34, 2 at 2.44 and 1 at 2.57 Å), 2 Pt at 2.85 Å and 6 Ti (2 at 2.88, 2 at 2.93 and 2 at 2.96 Å) [PtP₄ tetrahedron, angles 97 to 117°]", "P": "4 Pt (1 at 2.34, 2 at 2.44 and 1 at 2.57 Å) and 5 Ti (1 at 2.47, 2 at 2.62 and 2 at 2.83 Å)"}, "lowest_mixture_of_other_formulas": [{"formula": "TiP", "space_group": "P6_3/mmc", "share_of_atoms": 0.476, "formation_energy_eV_per_atom": -1.314, "structure_is_from": "the Materials Project"}, {"formula": "TiPt3", "space_group": "P6_3/mmc", "share_of_atoms": 0.381, "formation_energy_eV_per_atom": -0.919, "structure_is_from": "the Materials Project"}, {"formula": "PtP2", "space_group": "Pa-3", "share_of_atoms": 0.143, "formation_energy_eV_per_atom": -0.794, "structure_is_from": "the Materials Project"}], "energy_above_that_mixture_meV_per_atom": 96}, "structure": {"cell": {"a": 6.299, "b": 3.841, "c": 7.204}, "sites": [["Ti", "4c", 0.0323, 0.25, 0.1698], ["Pt", "4c", 0.1481, 0.25, 0.5676], ["P", "4c", 0.244, 0.25, 0.8813]], "relaxed_in": "r²SCAN", "before_relaxation": {"source": "a calculated one from the Alexandria database", "space_group": "Pnma", "cell": {"a": 6.569, "b": 3.702, "c": 7.262}, "sites": [["Ti", "4c", 0.0372, 0.25, 0.173], ["Pt", "4c", 0.1574, 0.25, 0.5478], ["P", "4c", 0.2352, 0.25, 0.8661]]}}, "notes_on_the_results": {"notes": ["Through its 5 P, Ti shares edges with 6 Ti and 6 Pt, and corners with 8 Ti (Ti–P–Ti 136 to 139°) and 8 Pt. Through its 4 P, Pt shares edges with 6 Ti and 2 Pt, and corners with 8 Ti and 8 Pt (Pt–P–Pt 104 to 127°).", "The relaxed crystal is itself among the listed phases, one built by analogy with a form of TiNiP.", "The magnetic order is undecided, since the lowest states are too close to rank with confidence.", "In its magnetic order, a distortion shifts atoms by up to 0.01 Å, which is averaged out in the structure that is given.", "It has no gap, as the valence and conduction bands overlap, by at least 0.24 eV.", "With spin–orbit coupling it has no gap, as the valence and conduction bands overlap by at least 0.21 eV. Without it there is none, as they overlap by at least 0.24 eV. The two overlaps come from different k-points, so a change in them needn't all be the coupling's."]}, "run_times": {"relaxation_and_ground_state": ["The learned potential PET-MAD, first guess at the structure, which DFT may not use (12 atoms): 9 s on 4 vCPUs (AMD EPYC).", "Our DFT code, r²SCAN single point, 8 runs (12 atoms): from 7 s (48 k-points, spin-polarised) to 50 s (200 k-points, spin-polarised, light settings) on 4 vCPUs, summing to 2.9 min.", "Our DFT code, r²SCAN single point, 14 runs (spin-polarised): from 13 s (12 atoms, 200 k-points, light settings) to 56 s (24 atoms, 90 k-points, light settings) on 16 vCPUs, summing to 5.7 min.", "Our DFT code, r²SCAN relaxation, 2 runs (spin-polarised, 7 steps): 31 s (12 atoms, 224 k-points) and 56 s (24 atoms, 108 k-points) on 16 vCPUs (Intel Xeon).", "Our DFT code, r²SCAN single point with band energies, 3 runs (24 atoms, 264 k-points, spin-polarised): from 61 s (bands at 21 k-points) to 99 s (bands at 210 k-points) on 16 vCPUs (Intel Xeon), summing to 3.8 min.", "Our DFT code, r²SCAN single point with density of states (24 atoms, 70 k-points, 560-point k-mesh for the density of states, spin-polarised): 42 s on 16 vCPUs (Intel Xeon).", "Our DFT code, r²SCAN+SOC single point with density of states (24 atoms, 70 k-points, 560-point k-mesh for the density of states): 3.5 min on 16 vCPUs (Intel Xeon).", "Our DFT code, r²SCAN+SOC single point with band energies (24 atoms, 70 k-points, bands at 14 k-points): 2.0 min on 16 vCPUs (Intel Xeon).", "Together these used 4.8 vCPU-hours."]}}